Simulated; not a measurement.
{"material": "amorphous SiO₂/largely crystalline HfO₂ with an oxide layer of 75% Zr and 25% Nd", "family": "dipole layers between amorphous silica and largely crystalline hafnia", "design": {"dopant": "Zr", "codopant": "Nd", "share": 25}, "added_cations_1e14_per_cm2": {"Nd": 1.81, "Zr": 5.44}, "method": "Learned potentials made this structure. NEP89 quenched the two films, and PET-MAD relaxed them, and then, with every mass set to 25 u, melted the middle of the stack at 5000 K, held it at 3200 K for 4.5 ps, cooled it to 1400 K in 9 ps and then to 100 K, and relaxed it. r²SCAN in our DFT code at 500 eV (PAW, Γ point, dipole correction) then relaxed it for up to 12 steps, towards 0.12 eV/Å. Atoms tagged 0 stayed where the potentials put them, and those tagged 2 moved as one body. The undoped stacks' and crystalline oxides' values were calculated beforehand in our DFT code, with the same PAW files. A threshold shift is the vacuum step of a blank, which is the same stack with a layer of HfO₂, less this stack's. The learned potential is poor for open 4f shells, so it melted La in place of Nd, and only the DFT relaxation tells the two apart. There Nd is trivalent, with its 4f electrons held in the core, so their levels are left out of the gap.", "check_against_measurements": "This method missed its check: for six elements, differences between mean shifts were 0.32 V off, where 0.25 was allowed and predicting no change gives 0.44. That supports a large change's direction, and not its size. The other quantities are unchecked. No measured shift was compared for Nd. No measured shift was compared for Zr.", "limits": "There is no silicon channel, gate metal or fixed charge, and the layer was put at the interface by hand. The potentials have no explicit long-range electrostatics. PET-MAD's energies favour large dipoles more than r²SCAN's do, so it probably exaggerates differences between layers. The slab's free faces can set its gap. The melt's height is fixed by an assumed volume for each oxide, which the added thickness mostly repeats.", "note": "This is one small glass. Its step scatters from glass to glass by 0.6 to 1.2 V, depending on the layer, so only the mean of many is a prediction. A state's shares are as our DFT code divides it among the atoms, and another division would give other shares.", "caution": "Some of these results are doubtful; see the notes after them.", "zero_of_the_shifts": "The blank only adds HfO₂ to HfO₂, which should shift nothing, yet its vacuum step lies 0.26 ± 0.05 V from that of the stack with no layer, for an unknown cause. So the zero of these shifts is unsure by about that much, and those from the blank were mostly more negative than the measured ones. This layer's mean shift is negative from the blank and positive from the stack with no layer, so the calculation doesn't show which way it moves a threshold.", "threshold_shift_of_all_cells_V": {"mean": -0.208, "standard_error": 0.073, "cells": 128, "mean_from_the_stack_with_no_layer": 0.056}, "r2SCAN": {"vacuum_step_hafnia_less_silica_eV": -2.154, "slab_gap_eV": 3.452, "highest_filled_state_shares": {"O": 0.96, "Si": 0.02, "Hf": 0.0, "Zr": 0.02, "Nd": 0.0}, "lowest_empty_state_shares": {"O": 0.39, "Si": 0.0, "Hf": 0.6, "Zr": 0.0, "Nd": 0.0}, "threshold_shift_V": 1.386, "largest_force_left_eV_per_angstrom": 0.096, "dopants": {"Nd": {"effective_coordination_number": 5.61, "oxygen_bond_angstrom": 2.44, "share_of_its_oxygens_on_Si": 0.5, "share_of_its_oxygens_on_Hf": 0.36}, "Zr": {"effective_coordination_number": 4.77, "oxygen_bond_angstrom": 2.042, "share_of_its_oxygens_on_Si": 0.39, "share_of_its_oxygens_on_Hf": 0.54}}, "Si_O_Si_bridges": 41, "oxygens_on_one_Si": 14, "O_O_bonds": 0}, "structure_from_the_learned_potentials": {"cell_angstrom": [10.5, 10.5, 29.0], "elements": "O Si Si O O Si Si O O Si O O O O O O Si Si O O O O O Si O O O O O Si O O Si Si Si O O O O O Si O Si O O Si O Si O O O O O O Si Si Si O Si O Si O O O O O Si Si Si O O O O O Hf O O O O O Hf O Hf O Hf O O O O Hf O O O O O Hf O Hf Hf O Hf O O Hf Hf O O O O Hf O O Hf O O Hf Hf O Hf Hf O Hf Hf O O O Hf O O O O Hf O Hf O O Hf Hf O O O O O O O O Zr O Zr O O Nd O Zr O O Nd Zr O O O Zr O Zr O O O", "tags": "10001001011011011111001100001111101001110010110010011001110010110010011122221221212122121122222112222121121211221221121211111121211221122211111111111111111111111111111", "positions_angstrom": [[2.372, 1.428, 10.179], [0.858, 0.258, 6.448], [0.683, 7.931, 6.1], [0.767, 7.976, 7.731], [0.706, 3.153, 10.499], [5.648, 7.048, 6.355], [1.409, 3.101, 6.513], [5.474, 5.195, 12.076], [6.904, 7.275, 5.303], [4.722, 1.105, 12.746], [5.795, 8.263, 16.652], [8.52, 2.298, 7.976], [4.563, 2.71, 12.454], [7.469, 10.238, 11.802], [2.857, 6.079, 7.82], [2.227, 7.895, 14.842], [5.636, 3.855, 12.915], [7.373, 0.006, 13.43], [9.919, 7.218, 10.727], [1.721, 8.505, 10.054], [10.346, 3.455, 6.255], [1.143, 9.414, 5.566], [0.528, 0.682, 12.637], [1.692, 6.695, 13.883], [4.306, 6.373, 5.699], [8.108, 4.556, 6.754], [7.948, 8.412, 7.387], [8.141, 2.042, 5.503], [8.572, 0.768, 14.181], [7.678, 2.589, 9.354], [8.781, 5.075, 11.556], [1.748, 5.966, 10.171], [5.506, 6.628, 11.266], [8.178, 8.204, 5.767], [6.375, 0.055, 10.606], [1.36, 10.481, 7.971], [1.685, 6.778, 5.572], [4.95, 0.259, 11.383], [6.363, 9.439, 9.415], [0.468, 6.476, 18.369], [8.206, 0.493, 6.056], [6.148, 6.028, 7.503], [8.654, 3.572, 12.091], [6.993, 0.261, 7.151], [3.648, 4.799, 16.816], [1.059, 7.244, 10.867], [1.627, 2.932, 8.1], [8.802, 3.104, 6.579], [10.262, 10.011, 9.702], [5.395, 8.51, 7.084], [6.852, 3.969, 9.005], [8.66, 2.621, 10.71], [4.449, 6.427, 10.017], [9.749, 0.4, 6.57], [2.838, 5.842, 6.226], [2.083, 2.954, 9.657], [8.577, 6.312, 10.53], [7.072, 6.889, 10.81], [6.639, 9.308, 7.82], [1.596, 1.596, 5.88], [3.16, 0.612, 15.324], [2.412, 4.269, 5.94], [5.128, 7.713, 12.374], [6.656, 1.432, 9.787], [9.667, 7.594, 5.577], [8.064, 9.692, 5.062], [3.139, 5.659, 9.396], [0.899, 9.18, 8.822], [7.376, 5.182, 8.072], [8.517, 5.927, 8.947], [3.776, 1.919, 16.12], [3.296, 4.053, 9.665], [4.561, 6.543, 22.127], [4.231, 8.293, 23.938], [3.082, 10.043, 23.512], [7.04, 4.793, 23.892], [0.243, 6.192, 14.382], [9.484, 8.296, 23.935], [7.083, 10.047, 21.932], [5.978, 3.124, 18.088], [0.419, 1.294, 22.406], [0.604, 8.313, 20.223], [5.676, 4.793, 22.414], [8.357, 4.841, 19.899], [3.086, 3.043, 23.51], [1.788, 4.799, 23.888], [1.547, 0.277, 15.416], [7.088, 6.537, 21.93], [9.624, 3.14, 13.29], [7.332, 10.083, 19.853], [4.559, 3.043, 22.119], [4.557, 10.046, 22.128], [9.81, 6.547, 22.122], [1.786, 1.294, 23.878], [9.483, 4.799, 23.938], [1.991, 9.911, 19.845], [3.228, 8.218, 20.182], [8.339, 6.544, 23.515], [5.674, 1.296, 22.417], [9.481, 1.289, 23.934], [8.337, 3.044, 23.52], [8.535, 2.936, 18.17], [1.833, 3.047, 21.926], [1.913, 3.182, 19.837], [4.614, 4.605, 18.541], [7.089, 3.044, 21.934], [7.533, 6.292, 14.845], [9.809, 3.048, 22.13], [1.015, 1.276, 20.183], [9.929, 1.345, 18.253], [9.803, 10.044, 22.117], [7.042, 8.293, 23.884], [1.719, 8.907, 16.418], [1.833, 10.041, 21.925], [1.838, 6.543, 21.926], [7.256, 2.974, 19.787], [7.134, 6.56, 19.745], [4.228, 1.298, 23.938], [4.612, 8.466, 18.506], [3.085, 6.542, 23.513], [3.082, 5.019, 19.754], [4.826, 1.336, 17.899], [1.953, 6.678, 19.767], [3.605, 10.453, 18.871], [8.606, 1.19, 19.9], [9.711, 1.591, 16.288], [0.424, 4.798, 22.411], [6.416, 1.104, 16.421], [1.79, 8.296, 23.882], [3.677, 9.89, 16.265], [10.206, 8.218, 16.416], [8.337, 10.043, 23.514], [7.039, 1.298, 23.893], [9.784, 8.222, 18.514], [5.905, 8.356, 20.226], [4.23, 4.789, 23.933], [0.423, 8.297, 22.407], [5.671, 8.295, 22.414], [5.438, 6.496, 18.539], [0.605, 3.067, 18.323], [5.914, 4.669, 20.273], [0.708, 9.97, 18.197], [8.392, 8.277, 20.005], [3.594, 2.68, 18.886], [1.523, 7.299, 12.396], [8.431, 6.678, 17.997], [0.152, 1.632, 14.325], [7.039, 9.212, 14.395], [9.26, 6.443, 15.666], [8.541, 9.903, 17.958], [3.55, 0.604, 13.741], [7.778, 2.898, 15.696], [2.886, 5.587, 14.022], [0.462, 1.114, 10.764], [6.087, 1.006, 13.612], [7.184, 3.378, 12.823], [5.434, 7.13, 14.525], [9.768, 4.749, 18.467], [5.983, 10.083, 18.311], [9.394, 4.632, 16.435], [0.632, 4.794, 20.288], [7.082, 9.75, 16.439], [2.712, 7.831, 17.832], [3.286, 3.924, 15.111], [5.998, 1.333, 20.205], [5.323, 4.101, 14.5], [1.675, 2.89, 14.673]]}, "structure_after_r2SCAN": {"cell_angstrom": [10.5, 10.5, 29.0], "elements": "O Si Si O O Si Si O O Si O O O O O O Si Si O O O O O Si O O O O O Si O O Si Si Si O O O O O Si O Si O O Si O Si O O O O O O Si Si Si O Si O Si O O O O O Si Si Si O O O O O Hf O O O O O Hf O Hf O Hf O O O O Hf O O O O O Hf O Hf Hf O Hf O O Hf Hf O O O O Hf O O Hf O O Hf Hf O Hf Hf O Hf Hf O O O Hf O O O O Hf O Hf O O Hf Hf O O O O O O O O Zr O Zr O O Nd O Zr O O Nd Zr O O O Zr O Zr O O O", "tags": "10001001011011011111001100001111101001110010110010011001110010110010011122221221212122121122222112222121121211221221121211111121211221122211111111111111111111111111111", "positions_angstrom": [[2.246, 1.47, 10.232], [0.858, 0.258, 6.448], [0.683, 7.931, 6.1], [0.767, 7.976, 7.731], [0.607, 3.24, 10.437], [5.648, 7.048, 6.355], [1.409, 3.101, 6.513], [5.378, 5.285, 12.03], [6.904, 7.275, 5.303], [4.483, 1.151, 12.565], [5.387, 8.08, 16.313], [8.52, 2.298, 7.976], [4.311, 2.794, 12.43], [7.289, 10.287, 11.682], [2.857, 6.079, 7.82], [2.18, 7.843, 14.737], [5.503, 3.885, 12.778], [7.137, 0.046, 13.284], [9.872, 7.23, 10.706], [1.716, 8.522, 10.045], [10.346, 3.455, 6.255], [1.143, 9.414, 5.566], [0.236, 0.718, 12.498], [1.669, 6.657, 13.75], [4.306, 6.373, 5.699], [8.108, 4.556, 6.754], [7.948, 8.412, 7.387], [8.141, 2.042, 5.503], [8.294, 0.886, 13.996], [7.64, 2.576, 9.311], [8.675, 5.067, 11.474], [1.709, 5.98, 10.15], [5.461, 6.695, 11.149], [8.178, 8.204, 5.767], [6.219, 0.107, 10.494], [1.36, 10.481, 7.971], [1.685, 6.778, 5.572], [4.766, 0.366, 11.186], [6.274, 9.437, 9.382], [0.126, 6.296, 17.985], [8.206, 0.493, 6.056], [6.148, 6.028, 7.503], [8.509, 3.566, 11.989], [6.993, 0.261, 7.151], [3.311, 4.763, 16.509], [1.01, 7.265, 10.813], [1.627, 2.932, 8.1], [8.802, 3.104, 6.579], [10.207, 9.982, 9.644], [5.395, 8.51, 7.084], [6.852, 3.969, 9.005], [8.637, 2.558, 10.654], [4.42, 6.452, 9.921], [9.749, 0.4, 6.57], [2.838, 5.842, 6.226], [2.012, 2.993, 9.671], [8.537, 6.332, 10.475], [7.027, 6.91, 10.71], [6.639, 9.308, 7.82], [1.596, 1.596, 5.88], [2.948, 0.612, 15.075], [2.412, 4.269, 5.94], [5.052, 7.797, 12.216], [6.56, 1.465, 9.684], [9.667, 7.594, 5.577], [8.064, 9.692, 5.062], [3.099, 5.661, 9.381], [0.899, 9.18, 8.822], [7.376, 5.182, 8.072], [8.533, 5.933, 8.905], [3.597, 1.944, 15.779], [3.254, 4.065, 9.703], [4.182, 6.371, 21.778], [3.852, 8.12, 23.588], [2.704, 9.871, 23.162], [6.661, 4.621, 23.542], [0.271, 6.035, 14.251], [9.106, 8.124, 23.586], [6.704, 9.874, 21.583], [5.651, 2.989, 17.742], [0.04, 1.121, 22.056], [0.235, 8.123, 19.88], [5.297, 4.62, 22.064], [7.989, 4.694, 19.55], [2.707, 2.87, 23.16], [1.409, 4.626, 23.538], [1.344, 0.264, 15.172], [6.71, 6.365, 21.581], [9.373, 3.224, 13.286], [6.998, 9.912, 19.534], [4.18, 2.871, 21.769], [4.178, 9.874, 21.778], [9.431, 6.374, 21.773], [1.408, 1.121, 23.528], [9.105, 4.626, 23.589], [1.673, 9.7, 19.511], [2.884, 8.0, 19.917], [7.96, 6.371, 23.166], [5.295, 1.123, 22.067], [9.103, 1.117, 23.584], [7.958, 2.872, 23.171], [8.213, 2.762, 17.874], [1.454, 2.875, 21.576], [1.575, 3.023, 19.495], [4.268, 4.43, 18.212], [6.71, 2.872, 21.584], [7.45, 6.364, 14.444], [9.43, 2.875, 21.78], [0.64, 1.108, 19.833], [9.628, 1.181, 18.028], [9.424, 9.871, 21.768], [6.664, 8.121, 23.534], [1.371, 8.908, 16.139], [1.454, 9.868, 21.575], [1.459, 6.37, 21.576], [6.892, 2.82, 19.441], [6.789, 6.405, 19.404], [3.849, 1.126, 23.588], [4.269, 8.291, 18.202], [2.707, 6.37, 23.164], [2.718, 4.85, 19.409], [4.504, 1.133, 17.608], [1.589, 6.502, 19.431], [3.315, 10.312, 18.7], [8.242, 1.034, 19.626], [9.497, 1.459, 16.073], [0.045, 4.625, 22.061], [6.165, 0.92, 16.219], [1.411, 8.123, 23.533], [3.483, 10.011, 16.151], [9.963, 8.121, 16.094], [7.958, 9.87, 23.164], [6.661, 1.125, 23.543], [9.438, 8.054, 18.192], [5.554, 8.182, 19.91], [3.851, 4.617, 23.583], [0.044, 8.125, 22.058], [5.293, 8.122, 22.064], [5.088, 6.336, 18.225], [0.28, 2.931, 17.999], [5.544, 4.499, 19.939], [0.367, 9.86, 17.891], [8.049, 8.11, 19.701], [3.245, 2.523, 18.529], [1.443, 7.377, 12.34], [8.084, 6.568, 17.661], [-0.082, 1.667, 14.184], [6.846, 9.211, 14.179], [9.12, 6.302, 15.33], [8.225, 9.744, 17.677], [3.291, 0.563, 13.485], [7.485, 2.702, 15.469], [2.918, 5.605, 13.75], [0.287, 1.173, 10.638], [5.82, 1.011, 13.47], [6.972, 3.29, 12.51], [5.251, 6.926, 14.257], [9.422, 4.572, 18.135], [5.645, 9.852, 18.021], [9.016, 4.488, 16.124], [0.266, 4.635, 19.948], [6.736, 9.542, 16.187], [2.282, 7.876, 17.618], [3.124, 3.862, 14.81], [5.627, 1.176, 19.822], [5.297, 4.139, 14.382], [1.474, 2.911, 14.43]]}, "notes_on_the_results": {"known_limit": "Where our DFT code holds a lanthanide's 4f shell in the core, it uses pslibrary's PAW files with an added f projector. That projector was set by agreement with VASP, so a repeat in VASP isn't wholly independent. "}, "run_times": ["melt and quench of 2 cells with the learned potential PET-MAD, 64 runs (167 atoms): 2,151 to 5,577 s each on 4 vCPUs (AMD EPYC, Intel Xeon).", "r²SCAN relaxation in our DFT code, 128 runs (167 atoms): 138 to 775 s each on 16 vCPUs (AMD EPYC, Intel Xeon).", "HSE06 single point in our DFT code, 4 runs (167 atoms): 468 to 963 s each on 16 vCPUs (AMD EPYC, Intel Xeon)."]}